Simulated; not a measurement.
{"material": "AgTaO₃/Ba₀.₅Ca₀.₅TiO₃ on Ba₀.₅Ca₀.₅TiO₃(001)", "family": "junctions of perovskite oxides", "design": {"substrate": "Ba0.5Ca0.5TiO3", "face": "001", "first": "AgTaO3", "second": "Ba0.5Ca0.5TiO3"}, "junction": "AgTaO₃/Ba₀.₅Ca₀.₅TiO₃ on Ba₀.₅Ca₀.₅TiO₃(001)", "structure": "perovskite", "substrate": "Ba₀.₅Ca₀.₅TiO₃", "face": "(001)", "method": {"program": "dft", "version": "0.2.0 for most permittivities and relaxations of superlattices", "settings": "PAW at 520 eV. Each layer is relaxed in r²SCAN as a strained bulk crystal. Its band edges are those of a dielectric-dependent hybrid, which is PBE0 with its share of exact exchange set once to the inverse of the layer's electronic permittivity in r²SCAN. r²SCAN adds the shifts from a finer k-mesh and from spin–orbit coupling. The potentials at the atoms of an r²SCAN superlattice line up the two layers, whose middles are held while the interfaces relax, and the barriers are the mean of its two interfaces'."}, "check_against_measurements": {"summary": "The barrier for holes was compared with five measured junctions (Schafranek et al., 2011; Treske et al., 2015; Baniecki et al., 2017; Kim et al., 2019; Hoffmann et al., 2026), which are too few for a verdict. Two of the five are photoemission values that their authors think 0.3 and 0.4 eV too small, and two more junctions were left out since laboratories disagree. Its mean error was 0.58 eV in a value, more than the measured values' mean size of 0.34 eV, and 0.43 eV in a change between two junctions, which beats predicting no change (0.73 eV) only through one of the five. Two barriers calculated as 1.1 eV were measured as 0.16 and 0.30 eV, and one calculated as −0.54 eV as 0.15 eV. HSE06, which hadn't been chosen beforehand, did better on the same five, with 0.37 eV in a value and 0.16 eV in a change. The barrier for electrons did worse than predicting no change, with a mean error of 1.2 eV on six junctions, whose values were derived from valence offsets and gaps, or from tunnelling fits that their authors call underestimates (Kim et al., 2017 and 2019; Cho et al., 2021). Alloys and the gaps are unchecked.", "properties": {"barrier for holes": {"bar": "missed, with too few cases, an error in a change of 0.43 eV, against a bar of 0.35 and 0.73 for predicting no change, and an error in a value of 0.58 eV, against a bar of 0.17", "least_change_taken_as_resolved": "0.75 eV"}}, "failed": {"barrier for electrons": "an error in a change of 0.83 eV, against a bar of 0.13 and 0.27 for predicting no change"}}, "warnings": "An alloy is one small ordered cell, the interfaces are undoped, and the atoms don't vibrate. Whether a layer could be grown, or would relax its strain, separate or take another structure, is untested. Each bulk layer keeps a centre of inversion, so a ferroelectric is calculated unpolarised. The superlattice's free planes can polarise. In five junctions with a titanate, barring their moves in the plane changed the r²SCAN line-up by up to 0.05 eV. Relaxed in the DFT code's r²SCAN, eleven alloys' lattice constants lay from 0.1% below to 0.8% above the interpolated ones, so an alloy's strains can be out by that much. Two B cations in equal amounts are in rock-salt order, whose gap may be far from a random alloy's. The layers share an AO plane at one interface and a BO₂ plane at the other, and the barriers are the mean of the two. Those planes leave no charge even where the cations' valences differ, so any electron gas is left out.", "definitions": "The barrier for electrons is the second layer's conduction edge less the first's, and that for holes is the first's valence edge less the second's. Of the four methods, the last is the result, and the only one that the check against measurements speaks of. The substrate only sets the lattice in the plane. Strain is positive under tension, against a lattice that in an alloy is interpolated linearly between calculated ones.", "barriers_from_the_first_layer_into_the_second_eV": {"r²SCAN": {"electrons": -0.256, "holes": 0.254}, "HSE06": {"electrons": -0.162, "holes": 0.125}, "dielectric-dependent hybrid": {"electrons": -0.205, "holes": 0.19}, "that hybrid with spin–orbit coupling": {"electrons": -0.194, "holes": 0.296}}, "calculated_alignment": "staggered (type II)", "layers": [{"material": "AgTaO₃", "is_an_ordered_model_of_an_alloy": false, "strains_along_the_cell_vectors_in_the_plane_percent": [-0.52, -0.52], "principal_strains_in_the_plane_percent": [-0.52, -0.52], "strain_along_the_growth_percent": 0.42, "mean_bonds_A": {"Ta–O": 1.987}, "mean_B_O_B_angles_degrees": {"in the plane": 159.8, "across the plane": 163.7}, "electronic_permittivity_r2scan": 5.94, "share_of_exact_exchange": 0.168, "orbitals_of_the_edges_r2scan": {"valence": {"O 2p": 0.431, "Ag 4d": 0.564}, "conduction": {"Ta 5d": 1.0}}, "gap_eV": {"r²SCAN": 2.304, "HSE06": 3.409, "dielectric-dependent hybrid": 3.411, "that hybrid with spin–orbit coupling": 3.287}, "structure_before_relaxing_A": {"symbols": ["O", "O", "O", "O", "O", "O", "O", "O", "O", "O", "O", "O", "Ta", "Ta", "Ta", "Ta", "Ag", "Ag", "Ag", "Ag"], "cell": [[5.525, 0.0, 0.0], [0.0, 5.525, 0.0], [0.0, 0.0, 7.878709]], "positions": [[1.243125, 1.519375, -0.196981], [4.005625, 1.243125, 0.196981], [1.519375, 4.281875, -0.196981], [4.281875, 4.005625, 0.196981], [0.276231, 0.0, 1.969677], [2.486269, 2.7625, 1.969677], [1.519375, 1.243125, 4.136336], [4.281875, 1.519375, 3.742373], [1.243125, 4.005625, 4.136336], [4.005625, 4.281875, 3.742373], [-0.276231, 0.0, 5.909032], [3.038731, 2.7625, 5.909032], [0.0, 0.0, 0.0], [2.7625, 2.7625, 0.0], [0.0, 0.0, 3.939354], [2.7625, 2.7625, 3.939354], [2.7625, 0.0, 1.969677], [0.0, 2.7625, 1.969677], [2.7625, 0.0, 5.909032], [0.0, 2.7625, 5.909032]]}, "structure_after_relaxing_A": {"symbols": ["O", "O", "O", "O", "O", "O", "O", "O", "O", "O", "O", "O", "Ta", "Ta", "Ta", "Ta", "Ag", "Ag", "Ag", "Ag"], "cell": [[5.525, 0.0, 0.0], [0.0, 5.525, 0.0], [0.0, 0.138015, 7.887252]], "positions": [[1.17997, 1.719236, 7.686346], [3.94247, 1.181279, 0.200906], [1.58253, 4.481736, 7.686346], [4.34503, 3.943779, 0.200906], [0.282084, 0.034504, 1.971813], [2.480416, 2.797004, 1.971813], [1.58253, 1.250287, 4.144532], [4.34503, 1.650229, 3.74272], [1.17997, 4.012787, 4.144532], [3.94247, 4.412729, 3.74272], [5.242916, 0.103512, 5.915439], [3.044584, 2.866012, 5.915439], [-0.0, -0.0, -0.0], [2.7625, 2.7625, -0.0], [-0.0, 0.069008, 3.943626], [2.7625, 2.831508, 3.943626], [2.750221, 0.034504, 1.971813], [0.012279, 2.797004, 1.971813], [2.774779, 0.103512, 5.915439], [-0.012279, 2.866012, 5.915439]]}}, {"material": "Ba₀.₅Ca₀.₅TiO₃", "is_an_ordered_model_of_an_alloy": true, "strains_along_the_cell_vectors_in_the_plane_percent": [0.0, 0.0], "principal_strains_in_the_plane_percent": [0.0, 0.0], "strain_along_the_growth_percent": 0.47, "mean_bonds_A": {"Ti–O": 1.962}, "mean_B_O_B_angles_degrees": {"in the plane": 174.0, "across the plane": 169.6}, "electronic_permittivity_r2scan": 5.84, "share_of_exact_exchange": 0.171, "orbitals_of_the_edges_r2scan": {"valence": {"O 2p": 0.991, "Ti 3d": 0.006}, "conduction": {"O 2p": 0.01, "Ti 3d": 0.99}}, "gap_eV": {"r²SCAN": 2.302, "HSE06": 3.372, "dielectric-dependent hybrid": 3.396, "that hybrid with spin–orbit coupling": 3.39}, "structure_before_relaxing_A": {"symbols": ["O", "O", "O", "O", "O", "O", "O", "O", "O", "O", "O", "O", "Ti", "Ti", "Ti", "Ti", "Ba", "Ca", "Ba", "Ca"], "cell": [[5.525, 0.0, 0.0], [0.0, 5.525, 0.0], [0.0, 0.0, 7.813]], "positions": [[1.243125, 1.519375, -0.195338], [4.005625, 1.243125, 0.195338], [1.519375, 4.281875, -0.195338], [4.281875, 4.005625, 0.195338], [0.276231, 0.0, 1.95325], [2.486269, 2.7625, 1.95325], [1.243125, 1.519375, 4.101838], [4.005625, 1.243125, 3.711162], [1.519375, 4.281875, 4.101838], [4.281875, 4.005625, 3.711162], [-0.276231, 0.0, 5.85975], [3.038731, 2.7625, 5.85975], [0.0, 0.0, 0.0], [2.7625, 2.7625, 0.0], [0.0, 0.0, 3.9065], [2.7625, 2.7625, 3.9065], [2.7625, 0.0, 1.95325], [0.0, 2.7625, 1.95325], [2.7625, 0.0, 5.85975], [0.0, 2.7625, 5.85975]]}, "structure_after_relaxing_A": {"symbols": ["O", "O", "O", "O", "O", "O", "O", "O", "O", "O", "O", "O", "Ti", "Ti", "Ti", "Ti", "Ba", "Ca", "Ba", "Ca"], "cell": [[5.525, 0.0, 0.0], [0.0, 5.525, 0.0], [0.0, 0.0, 7.849369]], "positions": [[1.301945, 1.460567, 7.69142], [4.134883, 1.372382, 0.0003], [1.390117, 4.152618, 7.849069], [4.223055, 4.064433, 0.157949], [0.080583, 0.15938, 1.962342], [2.602591, 2.682211, 1.962342], [1.301945, 1.460567, 4.082634], [4.134883, 1.372382, 3.924385], [1.390117, 4.152618, 3.924985], [4.223055, 4.064433, 3.766736], [5.444417, -0.15938, 5.887027], [2.922409, 2.842789, 5.887027], [0.0, -0.0, 0.0], [2.7625, 2.7625, 0.0], [0.0, -0.0, 3.924685], [2.7625, 2.7625, 3.924685], [2.776122, -0.01368, 1.962342], [0.046719, 2.715646, 1.962342], [2.748878, 0.01368, 5.887027], [-0.046719, 2.809354, 5.887027]]}}], "superlattice": {"thicknesses_A": {"AgTaO₃": 21.7, "Ba₀.₅Ca₀.₅TiO₃": 25.5}, "atoms_held": [1, 3, 6, 8, 11, 14, 17, 20, 23, 26, 29, 31, 34, 36, 39, 42, 45, 48, 51, 53, 56, 59, 63, 66, 70, 73, 76, 79, 82, 85, 89, 92, 95, 98, 102, 105, 108, 111, 115, 118], "structure_before_relaxing_A": {"symbols": ["O", "O", "O", "O", "O", "O", "O", "O", "O", "O", "O", "O", "O", "O", "O", "O", "O", "O", "O", "O", "O", "O", "O", "O", "O", "O", "O", "O", "O", "O", "O", "O", "O", "Ta", "Ta", "Ta", "Ta", "Ta", "Ta", "Ta", "Ta", "Ta", "Ta", "Ta", "Ag", "Ag", "Ag", "Ag", "Ag", "Ag", "Ag", "Ag", "Ag", "Ag", "Ag", "O", "O", "O", "O", "O", "O", "O", "O", "O", "O", "O", "O", "O", "O", "O", "O", "O", "O", "O", "O", "O", "O", "O", "O", "O", "O", "O", "O", "O", "O", "O", "O", "O", "O", "O", "O", "O", "O", "O", "Ti", "Ti", "Ti", "Ti", "Ti", "Ti", "Ti", "Ti", "Ti", "Ti", "Ti", "Ti", "Ti", "Ba", "Ba", "Ba", "Ca", "Ca", "Ca", "Ba", "Ba", "Ba", "Ba", "Ca", "Ca", "Ca"], "cell": [[5.525, 0.0, 0.0], [0.0, 5.525, 0.0], [0.0, 0.379541, 47.200392]], "positions": [[1.17997, 1.960762, 46.999486], [1.17997, 1.719236, 7.686346], [1.17997, 1.857251, 15.573598], [3.94247, 1.319294, 8.088158], [3.94247, 1.457309, 15.97541], [1.58253, 4.723262, 46.999486], [1.58253, 4.481736, 7.686346], [1.58253, 4.619751, 15.573598], [4.34503, 4.081794, 8.088158], [4.34503, 4.219809, 15.97541], [0.282084, 0.034504, 1.971813], [0.282084, 0.172519, 9.859065], [0.282084, 0.310534, 17.746317], [2.480416, 2.797004, 1.971813], [2.480416, 2.935019, 9.859065], [2.480416, 3.073034, 17.746317], [1.58253, 1.250287, 4.144532], [1.58253, 1.388302, 12.031784], [1.58253, 1.526317, 19.919036], [4.34503, 1.650229, 3.74272], [4.34503, 1.788244, 11.629972], [4.34503, 1.926259, 19.517224], [1.17997, 4.012787, 4.144532], [1.17997, 4.150802, 12.031784], [1.17997, 4.288817, 19.919036], [3.94247, 4.412729, 3.74272], [3.94247, 4.550744, 11.629972], [3.94247, 4.688759, 19.517224], [5.242916, 0.103512, 5.915439], [5.242916, 0.241527, 13.802691], [3.044584, 2.866012, 5.915439], [3.044584, 3.004027, 13.802691], [3.044584, 3.142042, 21.689943], [0.0, -0.0, 0.0], [0.0, 0.138015, 7.887252], [0.0, 0.27603, 15.774504], [2.7625, 2.900515, 7.887252], [2.7625, 3.03853, 15.774504], [0.0, 0.069008, 3.943626], [0.0, 0.207023, 11.830878], [0.0, 0.345038, 19.71813], [2.7625, 2.831508, 3.943626], [2.7625, 2.969523, 11.830878], [2.7625, 3.107538, 19.71813], [2.750221, 0.034504, 1.971813], [2.750221, 0.172519, 9.859065], [2.750221, 0.310534, 17.746317], [0.012279, 2.797004, 1.971813], [0.012279, 2.935019, 9.859065], [0.012279, 3.073034, 17.746317], [2.774779, 0.103512, 5.915439], [2.774779, 0.241527, 13.802691], [5.512721, 2.866012, 5.915439], [5.512721, 3.004027, 13.802691], [5.512721, 3.142042, 21.689943], [1.301945, 1.840108, 23.494336], [1.301945, 1.840108, 31.343705], [1.301945, 1.840108, 39.193074], [4.134883, 1.751923, 23.652585], [4.134883, 1.751923, 31.501954], [4.134883, 1.751923, 39.351323], [4.134883, 1.372382, 0.0003], [1.390117, 4.532159, 23.651985], [1.390117, 4.532159, 31.501354], [1.390117, 4.532159, 39.350723], [4.223055, 4.443974, 23.810234], [4.223055, 4.443974, 31.659603], [4.223055, 4.443974, 39.508972], [4.223055, 4.064433, 0.157949], [0.080583, 0.538921, 25.614627], [0.080583, 0.538921, 33.463996], [0.080583, 0.538921, 41.313365], [2.602591, 3.061752, 25.614627], [2.602591, 3.061752, 33.463996], [2.602591, 3.061752, 41.313365], [1.301945, 1.840108, 27.734919], [1.301945, 1.840108, 35.584288], [1.301945, 1.840108, 43.433657], [4.134883, 1.751923, 27.57667], [4.134883, 1.751923, 35.426039], [4.134883, 1.751923, 43.275408], [1.390117, 4.532159, 27.57727], [1.390117, 4.532159, 35.426639], [1.390117, 4.532159, 43.276008], [4.223055, 4.443974, 27.419021], [4.223055, 4.443974, 35.26839], [4.223055, 4.443974, 43.117759], [5.444417, 0.220161, 21.689943], [5.444417, 5.745161, 29.539312], [5.444417, 5.745161, 37.388681], [5.444417, 5.745161, 45.23805], [2.922409, 3.22233, 29.539312], [2.922409, 3.22233, 37.388681], [2.922409, 3.22233, 45.23805], [0.0, 0.379541, 23.652285], [0.0, 0.379541, 31.501654], [0.0, 0.379541, 39.351023], [2.7625, 3.142041, 23.652285], [2.7625, 3.142041, 31.501654], [2.7625, 3.142041, 39.351023], [2.7625, 2.7625, -0.0], [0.0, 0.379541, 27.57697], [0.0, 0.379541, 35.426339], [0.0, 0.379541, 43.275708], [2.7625, 3.142041, 27.57697], [2.7625, 3.142041, 35.426339], [2.7625, 3.142041, 43.275708], [2.776122, 0.365861, 25.614627], [2.776122, 0.365861, 33.463996], [2.776122, 0.365861, 41.313365], [0.046719, 3.095187, 25.614627], [0.046719, 3.095187, 33.463996], [0.046719, 3.095187, 41.313365], [2.748878, 0.393221, 21.689943], [2.748878, 0.393221, 29.539312], [2.748878, 0.393221, 37.388681], [2.748878, 0.393221, 45.23805], [5.478281, 3.188895, 29.539312], [5.478281, 3.188895, 37.388681], [5.478281, 3.188895, 45.23805]]}, "structure_after_relaxing_A": {"symbols": ["O", "O", "O", "O", "O", "O", "O", "O", "O", "O", "O", "O", "O", "O", "O", "O", "O", "O", "O", "O", "O", "O", "O", "O", "O", "O", "O", "O", "O", "O", "O", "O", "O", "Ta", "Ta", "Ta", "Ta", "Ta", "Ta", "Ta", "Ta", "Ta", "Ta", "Ta", "Ag", "Ag", "Ag", "Ag", "Ag", "Ag", "Ag", "Ag", "Ag", "Ag", "Ag", "O", "O", "O", "O", "O", "O", "O", "O", "O", "O", "O", "O", "O", "O", "O", "O", "O", "O", "O", "O", "O", "O", "O", "O", "O", "O", "O", "O", "O", "O", "O", "O", "O", "O", "O", "O", "O", "O", "O", "Ti", "Ti", "Ti", "Ti", "Ti", "Ti", "Ti", "Ti", "Ti", "Ti", "Ti", "Ti", "Ti", "Ba", "Ba", "Ba", "Ca", "Ca", "Ca", "Ba", "Ba", "Ba", "Ba", "Ca", "Ca", "Ca"], "cell": [[5.525, 0.0, 0.0], [0.0, 5.525, 0.0], [0.0, 0.379541, 47.200392]], "positions": [[1.182447, 1.915409, 46.90702], [1.17997, 1.719236, 7.686346], [1.168992, 1.869925, 15.594606], [3.94247, 1.319294, 8.088158], [3.932552, 1.445665, 15.967996], [1.437836, 4.571499, 47.053501], [1.58253, 4.481736, 7.686346], [1.596669, 4.632238, 15.558185], [4.34503, 4.081794, 8.088158], [4.367205, 4.200348, 15.94295], [0.298703, 0.033919, 1.993789], [0.282084, 0.172519, 9.859065], [0.239716, 0.285633, 17.728005], [2.487422, 2.747891, 1.975033], [2.480416, 2.935019, 9.859065], [2.521766, 3.143334, 17.723488], [1.591057, 1.241961, 4.15925], [1.58253, 1.388302, 12.031784], [1.575984, 1.540341, 19.755081], [4.361226, 1.65642, 3.746621], [4.34503, 1.788244, 11.629972], [4.322645, 1.911361, 19.585002], [1.173875, 4.00661, 4.138692], [1.17997, 4.150802, 12.031784], [1.18605, 4.300408, 19.903833], [3.942639, 4.420031, 3.721713], [3.94247, 4.550744, 11.629972], [3.924399, 4.717347, 19.576591], [5.229449, 0.091501, 5.922215], [5.242916, 0.241527, 13.802691], [3.044074, 2.867952, 5.914842], [3.044584, 3.004027, 13.802691], [2.909907, 3.11756, 21.666144], [-0.004039, 0.069452, 0.0759], [0.0, 0.138015, 7.887252], [0.009484, 0.247954, 15.761715], [2.7625, 2.900515, 7.887252], [2.769356, 3.015855, 15.766193], [0.013002, 0.104926, 3.980631], [0.0, 0.207023, 11.830878], [0.00862, 0.319765, 19.701929], [2.765684, 2.866977, 3.92022], [2.7625, 2.969523, 11.830878], [2.762275, 3.091513, 19.701534], [2.770886, 0.067856, 1.940913], [2.750221, 0.172519, 9.859065], [2.748092, 0.29107, 17.704399], [-0.009486, 2.827894, 1.903008], [0.012279, 2.935019, 9.859065], [0.010898, 3.048353, 17.750438], [2.771094, 0.108822, 5.91812], [2.774779, 0.241527, 13.802691], [5.506521, 2.869818, 5.912739], [5.512721, 3.004027, 13.802691], [5.513692, 3.083714, 21.9045], [1.366763, 1.806906, 23.660364], [1.301945, 1.840108, 31.343705], [1.317553, 1.77846, 39.212369], [4.143127, 1.773584, 23.77928], [4.134883, 1.751923, 31.501954], [4.147578, 1.733974, 39.368378], [3.958143, 1.211614, 0.141394], [1.392454, 4.544299, 23.699517], [1.390117, 4.532159, 31.501354], [1.355324, 4.469902, 39.318244], [4.189504, 4.506074, 23.821345], [4.223055, 4.443974, 31.659603], [4.19205, 4.432158, 39.492933], [4.242166, 3.979788, 0.085884], [0.070041, 0.496328, 25.647162], [0.080583, 0.538921, 33.463996], [0.092756, 0.3654, 41.313831], [2.690981, 3.096386, 25.655413], [2.602591, 3.061752, 33.463996], [2.573903, 3.096201, 41.308906], [1.342531, 1.827212, 27.732208], [1.301945, 1.840108, 35.584288], [1.318285, 1.790306, 43.398894], [4.181922, 1.760035, 27.596694], [4.134883, 1.751923, 35.426039], [4.151731, 1.743615, 43.204444], [1.414646, 4.523787, 27.63136], [1.390117, 4.532159, 35.426639], [1.360087, 4.473483, 43.344898], [4.249836, 4.445086, 27.479705], [4.223055, 4.443974, 35.26839], [4.198794, 4.438329, 43.130396], [5.449568, 0.405059, 21.67522], [5.451126, 5.769648, 29.556503], [5.444417, 5.745161, 37.388681], [5.390632, 5.776514, 45.24027], [2.942224, 3.208031, 29.554554], [2.922409, 3.22233, 37.388681], [2.989129, 3.161101, 45.232237], [-0.014682, 0.282046, 23.716197], [0.0, 0.379541, 31.501654], [0.00363, 0.450494, 39.33238], [2.738776, 3.050782, 23.716692], [2.7625, 3.142041, 31.501654], [2.769618, 3.204585, 39.366771], [2.74288, 2.836804, 0.071483], [-0.052882, 0.327905, 27.605713], [0.0, 0.379541, 35.426339], [0.001639, 0.48289, 43.252], [2.694484, 3.114878, 27.611722], [2.7625, 3.142041, 35.426339], [2.786205, 3.213823, 43.303574], [2.749398, 0.341341, 25.671008], [2.776122, 0.365861, 33.463996], [2.77321, 0.409655, 41.306873], [-0.087958, 2.988916, 25.617085], [0.046719, 3.095187, 33.463996], [0.083596, 3.328404, 41.303305], [2.758966, 0.329326, 21.806077], [2.742835, 0.381799, 29.559841], [2.748878, 0.393221, 37.388681], [2.748171, 0.427348, 45.216675], [5.430633, 3.145129, 29.547457], [5.478281, 3.188895, 37.388681], [5.506847, 3.317601, 45.163408]]}}, "run_times": ["r²SCAN relaxation of a strained layer in the DFT code, 4 runs (20 atoms): 24 to 84 s each on 16 vCPUs (AMD EPYC, Intel Xeon).", "r²SCAN bands and permittivity of a strained layer in the DFT code, 2 runs (20 atoms): 98 to 135 s each on 16 vCPUs (AMD EPYC).", "r²SCAN, HSE06, dielectric-dependent hybrid and spin–orbit levels of a strained layer in the DFT code, 2 runs (20 atoms): 139 to 289 s each on 16 vCPUs (AMD EPYC).", "r²SCAN relaxation of the superlattice (120 atoms): 531 s on 16 vCPUs (Intel Xeon)."]}